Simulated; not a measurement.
{"formula": "VCo6Al5", "space_group": "Cmmm", "property": "magnetic ground state among collinear orders", "method": {"name": "r²SCAN", "program": "dft", "known_error": "On metals of V to Ni other than oxides and halides in our tests, it told rightly whether a magnet has a net moment or is an antiferromagnet in 82 of 96, made strong magnets' net moments 14% too large on average, and gave moments to 13 of 22 that have no magnetic order. Its competing phases and elements may have used any of our builds. Put on one zero, their energies agreed within 0.13 meV per atom in nine of ten, but about one magnetic run in fifty ended in another state."}, "notes": ["The moments are spins alone, and a site's is that within a sphere whose radius is about 0.4 of its atom's shortest bond.", "A label such as Co1 counts that element's sites, in the structure's order.", "r²SCAN puts the magnetic metals Cr, Fe and Co too low in energy beside many of their compounds, so one that has been made can seem unstable, most of all where that element is among its competing phases.", "Plain r²SCAN's moments in the antiferromagnetic metals that we tested were about right where the measured ones are large, but 1 to 2 μB too high where those are about 2 μB or less. Plain r²SCAN also gives moments, small or large, to many metals that have no magnetic order."], "caution": "Some of these results are doubtful; see the notes after them.", "structure": {"cell": {"a": 4.061, "b": 12.197, "c": 5.583}, "sites": [["V", "2a", 0, 0, 0], ["Co", "4l", 0, 0.5, 0.2442], ["Co", "8n", 0, 0.1641, 0.248], ["Al", "2d", 0, 0, 0.5], ["Al", "4i", 0, 0.3317, 0], ["Al", "4j", 0, 0.3328, 0.5]], "relaxed_in": "r²SCAN", "starting_structure": "a calculated one from the Alexandria database"}, "values": {"magnetic_order": "antiferromagnetic", "kind_of_order_is_decided_in_this_method": true, "net_moment_μB_per_formula_unit": 0.0, "site_moments_μB": {"Co1": [0.87, -0.87], "Co2": [0.82, -0.82]}, "list_of_orders": [{"order": "the ground state's order (spins opposed in all of the Co1–Co1 pairs at 2.76 Å, none of the Co1–Co2 pairs at 2.82 Å, all of the Co2–Co2 pairs at 2.85 Å and none at 2.89 Å)", "energy_meV_per_magnetic_atom": -7.5}, {"order": "spins opposed in all of the Co1–Co1 pairs at 2.76 Å, none of the Co1–Co2 pairs at 2.82 Å, none of the Co2–Co2 pairs at 2.85 Å and none at 2.89 Å", "energy_meV_per_magnetic_atom": -2.9}, {"order": "Co opposed to V (spins opposed in all of the Co2–V pairs at 2.43 Å, none of the Co1–Co1 pairs at 2.76 Å, none of the Co1–Co2 pairs at 2.82 Å, none of the Co2–Co2 pairs at 2.85 Å and none at 2.89 Å) (0.3 μB on V and 0.6 μB on Co)", "energy_meV_per_magnetic_atom": 0}]}, "ground_state": {"method": "r²SCAN", "program": "dft", "energy_above_hull_meV_per_atom": 13}, "notes_on_the_results": {"notes": ["By their coarse meshes of k-points, the list's energies can be several meV off.", "Spins are opposed in all of the Co1–Co1 pairs at 2.73 Å and in all of the Co2–Co2 pairs at 2.77 Å. The spins form alternating (001) layers, 2.8 Å apart.", "This is the lowest state found from 40 collinear starts. The list's distances and energies, per Co, are from rougher runs with fewer k-points, on the structure relaxed from parallel spins. With the two compared states relaxed and with the full k-points, this state lies 15.2 meV per Co below the state that parallel spins led to. Some spins of a parallel start turned over by themselves, so there is no relaxed parallel state to compare with. The list leaves out further states, from +7.6 up."]}}